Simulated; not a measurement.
{"material": "amorphous SiO₂/largely crystalline HfO₂ with an oxide layer of 75% Ce and 25% Sr", "family": "dipole layers between amorphous silica and largely crystalline hafnia", "design": {"dopant": "Sr", "codopant": "Ce", "share": 75}, "added_cations_1e14_per_cm2": {"Ce": 5.44, "Sr": 1.81}, "method": "Learned potentials made this structure. NEP89 quenched the two films, and PET-MAD relaxed them, and then, with every mass set to 25 u, melted the middle of the stack at 5000 K, held it at 3200 K for 4.5 ps, cooled it to 1400 K in 9 ps and then to 100 K, and relaxed it. r²SCAN at 500 eV (PAW, Γ point, dipole correction) then relaxed it for up to 12 steps, towards 0.12 eV/Å. Atoms tagged 0 stayed where the potentials put them, and those tagged 2 moved as one body. The undoped stacks' and crystalline oxides' values were calculated beforehand in the DFT code, with the same PAW files. A threshold shift is the vacuum step of a blank, which is the same stack with a layer of HfO₂, less this stack's.", "check_against_measurements": "This method missed its check: for six elements, differences between mean shifts were 0.32 V off, where 0.25 was allowed and predicting no change gives 0.44. That supports a large change's direction, and not its size. The other quantities are unchecked. No measured shift was compared for Ce. Measured with Sr alone, in other stacks: the most negative of five caps of unknown dose (Kirsch et al., Applied Physics Letters, 2008), whose shifts were 0.25 to 0.6 V in size (Sivasubramani et al., VLSI Symposium 2007).", "limits": "There is no silicon channel, gate metal or fixed charge, and the layer was put at the interface by hand. The potentials have no explicit long-range electrostatics. PET-MAD's energies favour large dipoles more than r²SCAN's do, so it probably exaggerates differences between layers. The slab's free faces can set its gap. The melt's height is fixed by an assumed volume for each oxide, which the added thickness mostly repeats.", "note": "This is one small glass. Its step scatters from glass to glass by 0.6 to 1.2 V, depending on the layer, so only the mean of many is a prediction. A state's shares are as the DFT code divides it among the atoms, and another division would give other shares.", "zero_of_the_shifts": "The blank only adds HfO₂ to HfO₂, which should shift nothing, yet its vacuum step lies 0.26 ± 0.05 V from that of the stack with no layer, for an unknown cause. So the zero of these shifts is unsure by about that much, and those from the blank were mostly more negative than the measured ones.", "threshold_shift_of_all_cells_V": {"mean": -0.599, "standard_error": 0.063, "cells": 122, "mean_from_the_stack_with_no_layer": -0.347}, "r2SCAN": {"vacuum_step_hafnia_less_silica_eV": -1.439, "slab_gap_eV": 1.674, "highest_filled_state_shares": {"Si": 0.01, "O": 0.92, "Hf": 0.03, "Ce": 0.05, "Sr": 0.0}, "lowest_empty_state_shares": {"Si": 0.0, "O": 0.05, "Hf": 0.0, "Ce": 0.94, "Sr": 0.0}, "threshold_shift_V": 0.043, "largest_force_left_eV_per_angstrom": 0.064, "dopants": {"Ce": {"effective_coordination_number": 5.55, "oxygen_bond_angstrom": 2.264, "share_of_its_oxygens_on_Si": 0.38, "share_of_its_oxygens_on_Hf": 0.59}, "Sr": {"effective_coordination_number": 4.59, "oxygen_bond_angstrom": 2.528, "share_of_its_oxygens_on_Si": 0.3, "share_of_its_oxygens_on_Hf": 0.6}}, "Si_O_Si_bridges": 41, "oxygens_on_one_Si": 14, "O_O_bonds": 0}, "structure_from_the_learned_potentials": {"cell_angstrom": [10.5, 10.5, 29.0], "elements": "Si O O Si O O O O O O O O O O Si O O O O Si O Si O Si O O O Si O O Si O Si Si O O O O O Si O O Si Si Si Si Si O O O O O O Si Si O O O Si Si Si Si O O O O O O Si Si O O O O Hf O O Hf Hf O O Hf O O O O O Hf Hf O O Hf Hf O O Hf O O O O O Hf O O O Hf Hf Hf O O Hf O O O Hf O O O O O O O O Hf O Hf Hf Hf Hf O O O O O O O O Hf Hf Hf Hf O O O O Ce O O O O O O Ce O Ce O O O O O Ce Ce O Ce Sr Sr", "tags": "1001111100110100100000001010110110011001000101000001100100111100111110012212212222211111122211212111212122211212122211221122112121112212122211111111111111111111111111", "positions_angstrom": [[5.522, 4.878, 9.688], [6.033, 1.217, 6.129], [3.886, 8.082, 8.445], [2.052, 8.538, 11.009], [8.119, 2.126, 11.446], [8.983, 7.355, 11.266], [10.334, 0.77, 9.3], [4.037, 4.618, 10.331], [4.447, 2.524, 7.856], [1.002, 2.716, 5.092], [2.048, 5.026, 12.194], [4.2, 3.343, 12.691], [8.086, 0.843, 7.815], [1.743, 10.018, 10.497], [3.244, 1.565, 8.386], [6.092, 9.52, 7.661], [1.724, 7.633, 9.704], [9.304, 9.105, 7.864], [6.905, 5.936, 5.858], [1.547, 9.244, 5.696], [5.449, 5.414, 8.108], [9.769, 4.477, 8.325], [0.288, 3.91, 7.225], [2.596, 6.413, 5.819], [1.277, 10.2, 13.424], [10.462, 9.365, 5.417], [3.591, 0.534, 12.265], [6.982, 0.121, 6.832], [6.473, 3.557, 9.783], [6.215, 5.88, 10.802], [2.14, 1.703, 5.707], [9.26, 9.342, 13.254], [6.046, 6.064, 12.444], [4.805, 9.402, 8.632], [7.857, 9.764, 5.763], [8.937, 3.274, 9.033], [0.86, 1.442, 18.031], [8.753, 5.523, 7.635], [1.642, 5.239, 5.221], [3.6, 4.68, 11.936], [5.622, 3.816, 5.957], [9.032, 7.354, 5.8], [8.516, 5.862, 6.071], [6.495, 4.819, 15.286], [4.952, 2.414, 6.305], [1.134, 0.989, 10.218], [9.152, 8.893, 6.229], [4.192, 6.049, 5.8], [2.104, 0.169, 5.155], [2.278, 7.878, 5.114], [9.487, 4.816, 5.21], [2.437, 1.852, 9.742], [7.001, 1.93, 14.05], [5.515, 5.344, 6.472], [2.284, 7.912, 8.196], [5.171, 9.706, 10.176], [2.138, 6.531, 7.374], [2.01, 1.713, 7.343], [8.99, 10.403, 8.843], [2.062, 0.96, 12.792], [0.332, 8.898, 13.367], [7.984, 3.304, 10.353], [3.814, 0.082, 8.223], [1.738, 9.137, 7.3], [8.249, 9.874, 10.166], [5.369, 3.638, 15.674], [5.965, 9.944, 12.542], [3.412, 1.914, 16.604], [4.61, 9.789, 11.716], [0.465, 4.179, 5.635], [3.65, 2.209, 5.358], [6.666, 4.946, 13.58], [7.239, 10.16, 23.841], [1.991, 3.149, 23.858], [6.916, 8.452, 19.742], [1.992, 10.154, 23.846], [4.435, 6.646, 23.908], [2.185, 8.335, 19.684], [5.864, 3.15, 22.367], [9.679, 3.153, 23.904], [7.239, 3.157, 23.835], [0.619, 10.155, 22.375], [9.68, 6.657, 23.898], [3.104, 10.185, 19.278], [7.978, 4.218, 15.656], [5.748, 8.548, 18.068], [2.835, 8.078, 17.522], [10.094, 6.387, 18.646], [2.228, 4.768, 19.649], [1.991, 6.657, 23.857], [4.435, 3.144, 23.902], [0.621, 3.156, 22.384], [7.163, 5.034, 19.747], [9.821, 9.728, 16.734], [10.004, 4.904, 22.089], [4.576, 3.204, 17.658], [2.027, 8.402, 21.895], [0.44, 8.473, 18.612], [5.912, 10.189, 20.306], [0.984, 3.122, 20.346], [7.276, 8.404, 21.89], [7.846, 8.843, 11.841], [10.002, 8.406, 22.083], [8.299, 7.018, 19.339], [2.03, 4.907, 21.902], [8.534, 8.405, 23.472], [3.283, 1.397, 23.48], [7.014, 1.285, 19.637], [3.287, 6.647, 19.69], [7.277, 4.912, 21.886], [2.033, 1.481, 19.78], [4.434, 10.147, 23.905], [0.761, 4.757, 18.408], [9.68, 10.155, 23.898], [8.53, 1.404, 23.469], [7.274, 1.405, 21.883], [5.912, 4.717, 18.24], [8.279, 9.95, 19.532], [10.003, 1.408, 22.085], [4.748, 1.398, 22.083], [0.704, 10.361, 20.253], [6.476, 3.15, 20.263], [4.753, 4.901, 22.092], [3.283, 8.396, 23.48], [3.398, 2.975, 19.392], [0.942, 8.494, 16.556], [8.531, 4.904, 23.472], [1.411, 1.571, 15.864], [5.865, 10.15, 22.372], [5.33, 0.124, 15.525], [8.63, 1.649, 18.368], [3.514, 8.539, 11.703], [2.027, 1.409, 21.895], [4.751, 8.398, 22.09], [0.078, 6.654, 16.741], [7.241, 6.656, 23.851], [10.055, 4.737, 13.441], [0.622, 6.655, 22.38], [5.87, 6.651, 22.377], [3.286, 4.898, 23.485], [9.938, 10.481, 18.59], [5.899, 6.175, 15.925], [0.99, 1.608, 11.731], [5.952, 6.649, 20.23], [0.14, 5.193, 9.471], [10.373, 5.816, 11.423], [1.03, 3.541, 16.148], [0.835, 6.601, 20.261], [2.098, 10.161, 16.148], [0.693, 7.946, 14.597], [9.867, 1.747, 15.378], [6.705, 7.47, 12.768], [9.653, 3.365, 17.124], [0.931, 8.046, 12.08], [4.198, 10.239, 17.228], [8.786, 4.662, 18.675], [4.44, 5.91, 12.667], [2.336, 1.909, 14.058], [8.539, 4.516, 11.327], [3.354, 4.898, 17.684], [4.682, 6.59, 17.794], [4.911, 1.912, 14.137], [5.644, 1.486, 18.169], [8.621, 3.251, 13.347], [1.452, 5.402, 14.744], [7.966, 0.036, 15.274]]}, "structure_after_r2SCAN": {"cell_angstrom": [10.5, 10.5, 29.0], "elements": "Si O O Si O O O O O O O O O O Si O O O O Si O Si O Si O O O Si O O Si O Si Si O O O O O Si O O Si Si Si Si Si O O O O O O Si Si O O O Si Si Si Si O O O O O O Si Si O O O O Hf O O Hf Hf O O Hf O O O O O Hf Hf O O Hf Hf O O Hf O O O O O Hf O O O Hf Hf Hf O O Hf O O O Hf O O O O O O O O Hf O Hf Hf Hf Hf O O O O O O O O Hf Hf Hf Hf O O O O Ce O O O O O O Ce O Ce O O O O O Ce Ce O Ce Sr Sr", "tags": "1001111100110100100000001010110110011001000101000001100100111100111110012212212222211111122211212111212122211212122211221122112121112212122211111111111111111111111111", "positions_angstrom": [[5.461, 4.895, 9.666], [6.033, 1.217, 6.129], [3.886, 8.082, 8.445], [1.986, 8.616, 10.973], [8.09, 2.187, 11.458], [8.815, 7.44, 11.235], [10.333, 0.826, 9.201], [3.941, 4.692, 10.238], [4.447, 2.524, 7.856], [1.002, 2.716, 5.092], [1.918, 5.17, 12.096], [4.024, 3.457, 12.561], [8.086, 0.843, 7.815], [1.701, 10.086, 10.431], [3.244, 1.565, 8.386], [6.092, 9.52, 7.661], [1.707, 7.666, 9.697], [9.304, 9.105, 7.864], [6.905, 5.936, 5.858], [1.547, 9.244, 5.696], [5.449, 5.414, 8.108], [9.769, 4.477, 8.325], [0.288, 3.91, 7.225], [2.596, 6.413, 5.819], [1.119, 10.342, 13.318], [10.462, 9.365, 5.417], [3.482, 0.638, 12.226], [6.982, 0.121, 6.832], [6.405, 3.573, 9.812], [6.125, 5.944, 10.74], [2.14, 1.703, 5.707], [9.121, 9.442, 13.165], [5.889, 6.198, 12.348], [4.805, 9.402, 8.632], [7.857, 9.764, 5.763], [8.898, 3.294, 9.029], [0.571, 1.709, 17.823], [8.753, 5.523, 7.635], [1.642, 5.239, 5.221], [3.458, 4.802, 11.819], [5.622, 3.816, 5.957], [9.032, 7.354, 5.8], [8.516, 5.862, 6.071], [6.27, 5.038, 15.165], [4.952, 2.414, 6.305], [1.107, 1.06, 10.136], [9.152, 8.893, 6.229], [4.192, 6.049, 5.8], [2.104, 0.169, 5.155], [2.278, 7.878, 5.114], [9.487, 4.816, 5.21], [2.448, 1.899, 9.728], [6.817, 2.134, 14.012], [5.515, 5.344, 6.472], [2.284, 7.912, 8.196], [5.16, 9.692, 10.199], [2.138, 6.531, 7.374], [2.01, 1.713, 7.343], [9.007, 10.428, 8.806], [1.942, 1.083, 12.696], [0.197, 9.028, 13.246], [7.938, 3.342, 10.343], [3.814, 0.082, 8.223], [1.738, 9.137, 7.3], [8.243, 9.964, 10.129], [5.132, 3.863, 15.518], [5.86, 10.14, 12.57], [3.143, 2.148, 16.454], [4.532, 9.884, 11.721], [0.465, 4.179, 5.635], [3.65, 2.209, 5.358], [6.515, 5.105, 13.477], [6.919, 10.462, 23.631], [1.671, 3.451, 23.648], [6.586, 8.744, 19.538], [1.671, 10.456, 23.636], [4.114, 6.948, 23.697], [1.89, 8.584, 19.501], [5.543, 3.451, 22.157], [9.358, 3.455, 23.694], [6.918, 3.458, 23.624], [0.298, 10.456, 22.164], [9.36, 6.958, 23.688], [2.781, 10.46, 19.1], [7.746, 4.462, 15.604], [5.42, 8.816, 17.866], [2.543, 8.309, 17.363], [9.763, 6.686, 18.465], [1.924, 5.051, 19.454], [1.67, 6.958, 23.647], [4.114, 3.446, 23.692], [0.3, 3.457, 22.173], [6.854, 5.327, 19.548], [9.601, 10.027, 16.5], [9.683, 5.206, 21.879], [4.29, 3.47, 17.474], [1.707, 8.704, 21.685], [0.145, 8.766, 18.433], [5.606, 10.494, 20.093], [0.656, 3.412, 20.123], [6.955, 8.705, 21.68], [7.721, 8.934, 11.744], [9.682, 8.707, 21.873], [7.94, 7.307, 19.076], [1.71, 5.208, 21.692], [8.213, 8.706, 23.262], [2.963, 1.698, 23.27], [6.728, 1.584, 19.442], [2.984, 6.9, 19.509], [6.957, 5.214, 21.676], [1.716, 1.776, 19.585], [4.114, 10.448, 23.695], [0.478, 5.082, 18.196], [9.36, 10.456, 23.688], [8.21, 1.706, 23.259], [6.954, 1.707, 21.673], [5.612, 4.993, 18.048], [7.95, 10.211, 19.247], [9.682, 1.709, 21.875], [4.427, 1.699, 21.873], [0.362, 10.683, 20.052], [6.153, 3.443, 20.059], [4.432, 5.202, 21.882], [2.962, 8.698, 23.27], [3.082, 3.266, 19.194], [0.686, 8.739, 16.396], [8.21, 5.206, 23.262], [1.127, 1.783, 15.694], [5.544, 10.452, 22.162], [5.082, 0.317, 15.399], [8.379, 1.955, 18.227], [3.419, 8.645, 11.727], [1.707, 1.711, 21.685], [4.43, 8.7, 21.879], [-0.28, 6.944, 16.574], [6.92, 6.957, 23.641], [9.947, 4.912, 13.409], [0.301, 6.957, 22.17], [5.549, 6.952, 22.167], [2.966, 5.199, 23.275], [9.644, 10.747, 18.384], [5.655, 6.414, 15.734], [0.896, 1.717, 11.614], [5.631, 6.939, 20.017], [0.126, 5.207, 9.465], [10.263, 5.896, 11.388], [0.798, 3.747, 16.004], [0.519, 6.903, 20.064], [1.864, 10.399, 16.012], [0.603, 8.087, 14.469], [9.604, 2.026, 15.148], [6.472, 7.638, 12.657], [9.416, 3.636, 17.01], [0.787, 8.167, 11.975], [3.918, 10.506, 17.105], [8.516, 4.941, 18.548], [4.285, 6.03, 12.553], [2.162, 2.068, 13.939], [8.453, 4.592, 11.281], [3.063, 5.165, 17.427], [4.387, 6.848, 17.591], [4.731, 2.078, 14.03], [5.371, 1.774, 17.978], [8.491, 3.399, 13.344], [1.368, 5.597, 14.68], [7.682, 0.123, 15.035]]}, "run_times": ["melt and quench of 2 cells with the learned potential PET-MAD, 64 runs (166 atoms): 2,033 to 5,588 s each on 4 vCPUs (AMD EPYC, Intel Xeon).", "r²SCAN relaxation, 128 runs (166 atoms): 487 to 14,001 s each on 16 vCPUs (AMD EPYC, Intel Xeon).", "HSE06 single point, 4 runs (166 atoms): 531 to 1,068 s each on 16 vCPUs (AMD EPYC, Intel Xeon)."]}